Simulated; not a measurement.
{"property": "adsorption energy", "adsorbate": "CCTBA", "adsorbate_name": "dicobalt hexacarbonyl tert-butylacetylene", "adsorbate_formula": "C12H10Co2O6", "surface": "bare anatase TiO₂(101)", "series": ["Adsorption of CCTBA on bare oxides, changing the oxide"], "definition": "The energy of the slab with one adsorbate, less those of the relaxed clean slab and the free adsorbate, so that a negative one means binding. It has no zero-point, thermal or spin–orbit term.", "method": "Plane-wave PAW DFT, with a dipole correction and Gaussian smearing of 0.01 eV, extrapolated to none. r²SCAN+rVV10 relaxed the slabs at a cutoff of 570 eV with the Γ point. rev-vdW-DF2, RPBE-D3, HSE06-D3 and ωB97M-V are self-consistent single points on those structures, at 510 eV (570 for ωB97M-V). D3 is the dftd3 library's, with zero damping for RPBE and Becke–Johnson damping for HSE06. The free adsorbate is in a box, at Γ, relaxed from a conformer that the learned potential OrbMol chose. The DFT code's cutoffs are the middle of a smooth edge, and its single points have its search for lower electronic states. The slab's runs have no spin, and that with the adsorbate was tested for a magnetic state.", "slab": "The slab was cut from the bulk crystal, with 4 corrugated layers, of which the lowest is held. Its back is bare and relaxed. Its pattern was then repeated in a wider cell. Its cell has 160 O and 80 Ti, and one adsorbate on one side, which is 0.52 per nm².", "search": "The learned potential PET-MAD with D3 and another learned potential proposed poses from 240 starts and 64 further moves. DFT took a few steps in 14 trials, and went on to relax 4. The search was for the whole molecule, and didn't look for its reactions, whose products may lie much lower. A further search with PET-MAD, from 80 more starts, let the molecule's ligands slip on its metal, and DFT's trials include its best whole poses. Starts were put in contact, so a barrier may lie between the gas and a structure here.", "known_errors": "Against 25 measured energies of small molecules on bare MgO, TiO₂ and ZnO, r²SCAN+rVV10 passed our check. It missed them by 0.12 eV on average (20% of their mean), always binding too strongly, and changes between like cases by 0.08 eV (23%). The other methods' errors in the energies were 9% in rev-vdW-DF2, 17% in RPBE-D3, 24% in HSE06-D3 and 19% in ωB97M-V. None of those adsorbates had Co, so this case counts as unchecked. In 76 adsorptions of molecules on silicon and, less often, its oxide and nitride, mostly weak ones, the mean differences from our values corrected to CCSD(T) were 8% (0.05 eV) for r²SCAN+rVV10, 10% for rev-vdW-DF2, 12% for ωB97M-V, 15% for RPBE-D3 and 17% for HSE06-D3. In 70 random cases, two searches that were at least as thorough as this one differed by over 0.05 eV in five (by up to 1.2 eV, or about 50%), and in a sixth only one of them found a minimum with the molecule whole. So a lower structure is missed in a few per cent or more. In 25 cases, 1.3 to 2 times the area moved the energy by 0.02 eV on average (1%), and 0.19 at most. In 27 cases on nine crystalline faces, a slab half as thick again moved it by 0.01 eV on average (1%) and 0.08 at most, but on rutile TiO₂(110) the thickness moved it by up to 0.3 eV (12%).", "adsorption_energy_eV": {"r²SCAN+rVV10": -1.26, "rev-vdW-DF2": -0.92, "RPBE-D3": -0.96, "HSE06-D3": -1.41, "ωB97M-V": -1.31}, "agreement": "The 5 functionals agree on the sign. They span 0.49 eV, or 39% of r²SCAN+rVV10's value.", "log10_of_the_desorption_rate_per_s": {"about": "Only an estimate, which takes the binding energy for the barrier. Its prefactor of 1e16 per second is assumed, and could be off by two or three powers of ten. Each 0.1 eV of error in the energy is about another, and r²SCAN+rVV10 mostly binds too strongly, so the true rate is probably higher, and may lie outside the range. A reaction may come first.", "150 °C": {"r²SCAN+rVV10": 1, "range_over_the_functionals": [-1, 5]}, "300 °C": {"r²SCAN+rVV10": 5, "range_over_the_functionals": [4, 8]}}, "in_r²SCAN+rVV10": {"geometry": {"about": "A bond here is a distance within 0.4 Å of the sum of two covalent radii, or 0.3 Å with H.", "binding": "2 of its O are each bonded to 1 Ti of the surface.", "bonds_to_the_surface": {"adsorbate O (which had bonds to 1 C) to surface Ti (which had bonds to 5 O)": {"ang": [2.6, 2.62], "bond_index_ICOBI": [0.09, 0.09]}}, "height_of_its_lowest_O_over_the_outermost_O_ang": 1.6, "its_most_changed_bonds_free_and_adsorbed_ang": {"Co–C": [[1.784, 1.737], [1.749, 1.786], [1.783, 1.795], [1.749, 1.738]], "Co–Co": [[2.445, 2.467]], "C–O": [[1.142, 1.152], [1.144, 1.152], [1.143, 1.141], [1.142, 1.141]]}, "largest_move_in_the_slab_but_for_H_ang": {"O": 0.08}, "shortest_distance_to_its_periodic_images_ang": 7.96}, "parts_of_the_energy_eV": {"straining_the_slab": 0.07, "straining_the_adsorbate": 0.21, "joining_the_two_in_those_shapes": -1.54}, "rVV10's_term_within_the_whole_eV": -0.81, "bader_charges_e": {"net_on_the_adsorbate's_atoms": 0.02, "at_its_closest_bonds_before_and_after": {"adsorbate O (which had bonds to 1 C)": [-1.19, -1.22], "surface Ti (which had bonds to 5 O)": [2.3, 2.31]}}, "dipole_of_the_free_adsorbate_debye": 2.81, "shift_of_the_vacuum_level_on_adsorption_eV": -0.32, "other_relaxed_structures": [{"binding": "2 of its O are each bonded to 1 Ti of the surface.", "closest_bonds": ["adsorbate O (which had bonds to 1 C) to surface Ti (which had bonds to 5 O), 2.42 Å", "adsorbate O (which had bonds to 1 C) to surface Ti (which had bonds to 5 O), 2.60 Å"], "energy_from_the_same_zero_eV": -1.23}, {"binding": "Its O is near enough to the surface's Ti for a long or partial bond.", "closest_bonds": ["adsorbate O (which had bonds to 1 C) to surface Ti (which had bonds to 5 O), 2.95 Å"], "energy_from_the_same_zero_eV": -1.14}], "structure": {"about": "In Å, from the slab's nearest atom, with z along the outward normal.", "cell_ang": [[15.273, 0.0, 0.0], [-6.36, 12.664, 0.0], [0.0, 0.0, 37.0]], "adsorbate": ["C -1.35 -3.42 4.42", "C -1.78 -2.01 4.85", "C -3.23 -1.76 4.39", "C -1.69 -1.88 6.37", "C -0.91 -1.03 4.12", "C -0.64 -0.72 2.84", "Co 1.01 -0.73 3.86", "C 2.29 0.35 3.22", "O 3.16 1.02 2.91", "C 1.61 -2.18 3.10", "O 2.04 -3.06 2.50", "C 1.48 -0.82 5.58", "O 1.78 -0.89 6.68", "Co -0.82 0.92 3.86", "C -2.32 1.37 3.10", "O -3.25 1.71 2.51", "C -0.95 1.37 5.58", "O -1.04 1.66 6.68", "C 0.12 2.30 3.22", "O 0.70 3.24 2.92", "H -2.01 -4.16 4.87", "H -0.33 -3.63 4.76", "H -1.38 -3.53 3.34", "H -3.32 -1.83 3.31", "H -3.89 -2.51 4.85", "H -3.57 -0.77 4.70", "H -0.68 -2.05 6.72", "H -2.01 -0.89 6.70", "H -2.34 -2.62 6.84", "H -1.03 -1.15 1.92"], "nearest_atoms_of_the_slab": ["Ti 0.00 0.00 0.00", "O -1.32 -1.46 -0.51", "O -3.75 -1.35 0.89", "O -0.97 -3.87 0.89", "Ti 2.80 -2.55 0.06", "Ti -2.82 2.53 0.06", "O 1.06 -1.64 0.17", "O -1.73 0.89 0.17", "O 1.08 1.19 0.86", "O 3.86 -1.34 0.92", "O -1.71 3.70 0.92", "O 3.86 -4.19 0.24", "O -4.56 3.42 0.24", "O 1.48 -4.00 -0.51", "Ti -0.17 -3.01 -0.55", "O -4.13 1.08 -0.51", "Ti -2.98 -0.47 -0.55", "O 3.52 1.07 -0.52", "O 0.72 3.61 -0.52", "O 3.09 3.41 0.24", "Ti 4.83 2.52 0.04", "Ti 2.03 5.06 0.04", "Ti -4.84 -2.53 0.02", "Ti -2.04 -5.06 0.02", "O 1.83 -6.42 0.90", "O -6.57 1.18 0.90", "O 5.89 0.88 0.26", "O 0.29 5.94 0.26"]}}, "orbital_levels_from_the_vacuum_eV": {"about": "A thin slab's edges differ from a thick crystal's, and may be those of either face. An empty level within 1.2 eV of the vacuum is left out.", "r²SCAN+rVV10": {"clean_slab_over_the_whole_zone": {"highest_filled": -7.74, "lowest_empty": -5.0}, "free_adsorbate": {"highest_filled": -6.08, "lowest_empty": -3.33}, "with_the_adsorbate_on_the_mesh": {"highest_filled": -6.17, "lowest_empty": -4.68, "shares_of_those_on_the_adsorbate": [0.98, 0.0]}}, "HSE06": {"clean_slab_over_the_whole_zone": {"highest_filled": -8.47, "lowest_empty": -4.59}, "free_adsorbate": {"highest_filled": -6.54, "lowest_empty": -2.63}, "with_the_adsorbate_on_the_mesh": {"highest_filled": -6.64, "lowest_empty": -4.29, "shares_of_those_on_the_adsorbate": [0.98, 0.0]}}}, "runs_below": "They are those on the slab with its adsorbate, and any that ran out of memory. The references' had like inputs, and are left out with their warnings. The first steps were stopped after six on purpose, which the DFT code can call a failure.", "run_times": ["relaxations with a learned potential, and not DFT (270 atoms): 62 s on one shared H100.", "search for poses with the learned potential PET-MAD-S 1.6.0 and D3, 2 runs (270 atoms): 3,235 to 4,007 s each on 16 vCPUs (AMD EPYC, Intel Xeon).", "run in the DFT code that needed more memory, 11 runs: 81 to 563 s each on 8 vCPUs (AMD EPYC).", "r²SCAN+rVV10 first steps from several poses in the DFT code, 4 runs (270 atoms): 568 to 1,127 s each on 16 vCPUs (AMD EPYC, Intel Xeon).", "r²SCAN+rVV10 relaxation, 6 runs (270 atoms): 236 to 738 s each on 16 vCPUs (AMD EPYC, Intel Xeon).", "r²SCAN+rVV10 single point, 3 runs (270 atoms): 1,125 to 1,800 s each on 16 vCPUs (AMD EPYC, Intel Xeon).", "rev-vdW-DF2 and RPBE single points (270 atoms): 244 s on 8 vCPUs (Intel Xeon).", "HSE06 single point (270 atoms): 37 s on one H200.", "ωB97M-V single point (270 atoms): 112 s on one H200."]}